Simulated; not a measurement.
{"formula": "LaYCu4", "space_group": "Immm", "property": "plasma frequency and Fermi velocity", "method": {"name": "r²SCAN", "program": "The DFT code and BoltzTraP2 26.3.1", "known_error": "In our tests on 28 metals, its plasma frequencies missed the measured ones by 13% in the median and were mostly too high, most of all in the magnets Fe and FeSn, at 1.7 and 2.6 times the measured."}, "notes": ["BoltzTraP2 interpolated the bands from 2178 irreducible k-points. The sums over the Fermi surface are at 300 K, without spin–orbit coupling. The plasma frequency is Drude's, unscreened. All electrons are taken to have one mean free path λ, which isn't calculated. Correlations that make electrons heavier are left out."], "structure": {"cell": {"a": 4.225, "b": 7.368, "c": 7.471}, "sites": [["La", "2a", 0, 0, 0], ["Y", "2c", 0.5, 0.5, 0], ["Cu", "8l", 0, 0.3337, 0.2423]], "relaxed_in": "r²SCAN", "starting_structure": "a calculated one from the Alexandria database"}, "values": {"plasma_frequency_eV": 4.36, "rms_fermi_velocity_1e5_m_per_s": 5.01, "resistivity_times_mean_free_path_1e-16_ohm_m2": 14.0, "lowest_plasma_frequency_eV": 3.23, "highest_plasma_frequency_eV": 5.06, "resistivity_times_mean_free_path_along_best_axis_1e-16_ohm_m2": 11.2, "resistivity_times_mean_free_path_along_worst_axis_1e-16_ohm_m2": 22.9}, "ground_state": {"method": "r²SCAN", "program": "dft", "energy_above_hull_meV_per_atom": 11, "magnetic_order": "none"}, "notes_on_the_results": {"notes": ["The plasma frequency is 5.06 eV along a, 4.57 along b and 3.23 along c, with a root mean square of 4.36. On their own k-mesh, these sums have 0.56 states per eV and atom at the Fermi level.", "The resistivity times λ is 11.2 × 10⁻¹⁶ Ω m² along a, 12.4 along b and 22.9 along c, with a harmonic mean of 14.0."]}, "run_times": {"this_property": ["r²SCAN single point with band energies (6 atoms, 384 k-points, bands at 120 k-points): 15 s on 4 vCPUs (AMD EPYC).", "r²SCAN single point with band energies, 7 runs (6 atoms, 384 k-points): from 9 s (bands at 320 k-points) to 14 s (bands at 1,089 k-points) on 16 vCPUs (AMD EPYC), summing to 81 s.", "BoltzTraP2, band interpolation and Boltzmann transport, 4 runs (6 atoms): from 5 s (5 bands, 120 irreducible k-points) to 36 s (5 bands, 2,178 irreducible k-points) on 4 vCPUs (AMD EPYC), summing to 56 s.", "Together these used 26 vCPU-minutes."]}}